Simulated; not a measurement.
{"formula": "Ca2ZnP2", "space_group": "P6_3/mmc", "property": "refractive index and optical absorption", "method": {"name": "r²SCAN by independent particles, moved to HSE06's gap, without excitons, local fields, phonons or spin–orbit coupling", "program": "dft", "known_error": "In our tests on 54 crystals with direct gaps over 1.2 eV, it missed the refractive index measured below the gap by 3% on average, while Abbe numbers were about a quarter too high, and absorption near the edge was often only half the measured."}, "notes": ["The onsets share the error of HSE06's gap. In our tests on 150 semiconductors to which it gave 1 to 4 eV, HSE06 missed the measured gap by 0.3 eV on average, and was up to about 1 eV too narrow in ionic ones."], "structure": {"cell": {"a": 4.125, "c": 15.051}, "sites": [["Ca", "4f", "1/3", "2/3", 0.5966], ["Zn", "2b", 0, 0, 0.25], ["P", "2a", 0, 0, 0], ["P", "2c", "1/3", "2/3", 0.25]], "relaxed_in": "r²SCAN", "starting_structure": "a calculated one from the Open Quantum Materials Database"}, "values": {"refractive_index_at_long_wavelengths": 3.02, "electronic_permittivity": 9.1, "refractive_index_at_589_nm": 3.77, "refractive_index_at_589_nm_by_polarisation": {"across c": 3.26, "along c": 4.64}, "birefringence_at_long_wavelengths": 0.048, "birefringence_at_589_nm": 1.379, "abbe_number": null, "onset_of_direct_absorption_at_1_per_μm_eV": 1.65, "onset_above_band_gap_eV": 0.46, "onset_of_direct_absorption_at_10_per_μm_eV": 2.03, "direct_absorption_at_589_nm_per_μm": 13, "efficiency_of_an_ideal_solar_cell_0.5_μm_thick_by_direct_absorption_percent": 25.0}, "ground_state": {"method": "r²SCAN", "program": "dft", "energy_above_hull_meV_per_atom": 70, "magnetic_order": "none"}, "notes_on_the_results": {"notes": ["Every transition is moved up by 0.41 eV, which makes the least direct gap 1.27 eV, as in HSE06. The band gap in HSE06 is 1.18 eV, and without phonons nothing is absorbed between the two.", "The transition across r²SCAN's least direct gap, at Γ, is allowed: its Kane energy 2|p|²/m is 1.48 eV, as a mean over polarisations (2.2 across c and 0.00 along c). That is summed over the 2 transitions within about 0.03 eV of the lowest.", "Direct absorption that is under 1 per μm, but can still matter in a thick piece, begins at the least direct gap of 1.27 eV.", "Some polarisation reaches 1 per μm at 1.34 eV, and at 1.92 eV all of them do, a spread of 0.58 eV. By axis, it is first reached at 1.34 eV across c and 1.92 eV along c.", "Up to 8 eV, the mean ε₂, smoothed by 0.1 eV, has a peak of 14 at 4.1 eV.", "Light of 589 nm lies above the direct gap, so the index there is the real part of a complex one, which we haven't tested and which can change fast with the wavelength. The mean index doesn't rise from 656 nm to 486, where it is 3.56 and 3.36, so it has no Abbe number.", "Sunlight (AM1.5G) offers 40.8 mA/cm² above the band gap of 1.18 eV, of which a film 500 nm thick on a mirror, with no reflection at its front, absorbs 30.7 by direct transitions. With only the radiative loss of a perfect absorber with that gap, a film's efficiency would be 25.0%.", "The remaining notes are on the crystal's structure and ground state.", "The crystal lies 70 meV per atom above another structure of this formula, one built by analogy with a form of Ca₂CdP₂, in space group Cmc2_1.", "At its size, the gap in r²SCAN is typically 20 to 40% too narrow, by our tests, and can be under half the real one."]}, "run_times": {"this_property": ["HSE06 single point with band energies (10 atoms, 98 k-points, bands at 4 k-points): 23 s on 16 vCPUs (AMD EPYC).", "r²SCAN single point with independent-particle optics (10 atoms, 243 k-points, 104 bands, k·p interpolation between the k-points): 48 s on 4 vCPUs (AMD EPYC).", "r²SCAN single point with independent-particle optics (10 atoms, 243 k-points, 1 k-point for the optics, 35 empty bands): 14 s on 4 vCPUs (AMD EPYC).", "Together these used 10 vCPU-minutes."]}}